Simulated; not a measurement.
{"formula": "Ca3Al2Si3O12", "space_group": "Ia-3d", "property": "the elastic constants, and the bulk, shear and Young's moduli", "method": {"name": "small strains, starting from the crystal as relaxed in PBEsol", "program": "our DFT code", "run_in": "PBEsol", "as_run": ["Our DFT code strained the relaxed crystal, in PBEsol."], "in_general": "The cell is strained slightly along each independent direction, its atoms are relaxed, and the elastic constants are read from the stresses, in the ground state's own method and magnetic order. The moduli are Hill's means for a dense polycrystal at 0 K. They say how a perfect crystal gives at first, and nothing of when it yields or breaks. Our DFT code, VASP or ABINIT gives the forces and stresses, and our own scripts fit the constants to them. Outside our DFT code they also relax the atoms, and they correct VASP's stress for its cutoff."}, "notes": ["Our DFT code strained the relaxed crystal, in PBEsol."], "structure": {"cell": {"a": 11.839}, "sites": [["Ca", "24c", 0.125, 0, 0.25], ["Al", "16a", 0, 0, 0], ["Si", "24d", 0.375, 0, 0.25], ["O", "96h", 0.0377, 0.0458, 0.6511]], "relaxed_in": "PBEsol", "starting_structure": "a measured one from the Crystallography Open Database"}, "values": {"bulk_modulus_in_GPa": 163, "shear_modulus_in_GPa": 101, "Young's_modulus_in_GPa": 252}, "notes_on_the_results": {"notes": ["Elastic constants in GPa (atoms relaxed under strains of about 1%): C₁₁ = 307, C₁₂ = 90.3, C₄₄ = 96.9.", "A polycrystal, by Hill's mean: bulk modulus 163 GPa, shear modulus 101 GPa, Young's modulus 252 GPa, Poisson's ratio 0.24."]}, "run_times": {"this_calculation": ["Our DFT code, PBEsol relaxation in a fixed cell for the elastic constants, 2 runs (80 atoms, 3×3×3 k-mesh, 4 steps): 28 to 99 s each on 16 vCPUs."]}}